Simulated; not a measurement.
{"formula": "CaO2", "space_group": "C2/c", "property": "Seebeck coefficient against doping and temperature", "of": {"carriers": "electrons"}, "method": {"name": "Boltzmann equation at a constant relaxation time, on HSE06's bands with spin–orbit coupling, as our own script fitted them to its levels and r²SCAN's", "program": "The DFT code and BoltzTraP2 26.3.1", "known_error": "In our only tests with gaps over 1 eV in r²SCAN, on three oxides and TiCoSb, whose gaps reach 2.2 eV, it fell short of all 14 measured coefficients, typically by a third."}, "notes": ["BoltzTraP2 interpolated the bands from 706 k-points that symmetry leaves distinct, and misses further points near the edges by about 1 meV.", "Each mass is that of one parabolic band with as many electrons and the same conductivity or Seebeck coefficient.", "While one sign of carrier conducts, the coefficient depends on how the relaxation time changes with energy, and not on its length. The second set of values has scattering in proportion to the density of states, which in doped crystals missed measurements by more, nearly always falling short, and sometimes had the wrong sign.", "Doping only moves the Fermi level in the static crystal's bands, which is crude at 10²¹ per cm³. Phonon drag and polarons are left out, and whether the crystal can be so doped or so heated isn't calculated.", "The remaining notes are on the crystal's structure and ground state.", "The gap in r²SCAN is typically 20 to 30% too narrow, by our tests."], "caution": "Some of these results are doubtful; see the notes after them.", "values": {"net_doping_per_cm3": [1e+18, 1e+19, 1e+20, 1e+21], "seebeck_coefficient_microvolt_per_K": {"300 K": [-756, -557, -360, -170], "600 K": [-818, -620, -422, -224], "900 K": [-846, -647, -449, -249]}, "seebeck_coefficient_with_scattering_by_density_of_states_microvolt_per_K": {"300 K": [-707, -509, -316, -152], "600 K": [-824, -626, -428, -240], "900 K": [-870, -672, -474, -278]}, "seebeck_coefficient_by_axis_microvolt_per_K": {"best conducting": {"300 K": [-759, -561, -363, -173], "600 K": [-821, -623, -424, -226], "900 K": [-848, -649, -451, -251]}, "second": {"300 K": [-751, -553, -356, -167], "600 K": [-815, -617, -418, -220], "900 K": [-842, -644, -446, -246]}, "third": {"300 K": [-707, -509, -311, -115], "600 K": [-753, -555, -356, -154], "900 K": [-776, -577, -378, -176]}}, "conductivity_over_relaxation_time_1e18_per_ohm_m_s": {"300 K": [0.032, 0.32, 3.2, 31], "600 K": [0.03, 0.3, 3.0, 30], "900 K": [0.029, 0.29, 2.9, 29]}, "conductivity_over_relaxation_time_by_axis_1e18_per_ohm_m_s": {"best conducting": {"300 K": [0.072, 0.72, 7.2, 72], "600 K": [0.07, 0.7, 7.0, 70], "900 K": [0.069, 0.69, 6.9, 68]}, "second": {"300 K": [0.021, 0.21, 2.1, 20], "600 K": [0.019, 0.19, 1.9, 19], "900 K": [0.018, 0.18, 1.8, 18]}, "third": {"300 K": [0.0032, 0.031, 0.31, 2.5], "600 K": [0.0019, 0.019, 0.18, 1.6], "900 K": [0.0013, 0.013, 0.13, 1.1]}}, "fermi_level_above_the_conduction_band_bottom_eV": {"300 K": [-0.16, -0.1, -0.04, 0.04], "600 K": [-0.37, -0.25, -0.13, 0.0], "900 K": [-0.6, -0.42, -0.24, -0.05]}, "conductivity_mass_in_electron_masses": {"300 K": [0.88, 0.88, 0.88, 0.9], "600 K": [0.93, 0.93, 0.93, 0.94], "900 K": [0.96, 0.96, 0.96, 0.97]}, "seebeck_mass_in_electron_masses": {"300 K": [7.6, 7.6, 7.6, 7.4], "600 K": [6.2, 6.2, 6.2, 5.9], "900 K": [5.1, 5.1, 5.1, 4.8]}, "highest_power_factor_over_relaxation_time_1e10_W_per_m_K2_s": {"300 K": 91, "600 K": 150, "900 K": 180}, "doping_at_that_power_factor_per_cm3": {"300 K": 1e+21, "600 K": 1e+21, "900 K": 1e+21}, "seebeck_coefficient_at_that_power_factor_microvolt_per_K": {"300 K": -170, "600 K": -224, "900 K": -249}, "gap_of_these_bands_eV": 5.29}, "structure": {"cell": {"a": 7.085, "b": 3.557, "c": 6.691, "beta": 118.87}, "sites": [["Ca", "4e", 0, 0.1578, 0.25], ["O", "8f", 0.1662, 0.3433, 0.0197]], "relaxed_in": "r²SCAN", "starting_structure": "a calculated one from the Open Quantum Materials Database"}, "ground_state": {"method": "r²SCAN", "program": "dft", "energy_above_hull_meV_per_atom": 0, "magnetic_order": "none"}, "notes_on_the_results": {"notes": ["The bands are r²SCAN's, corrected by a fit to HSE06's own levels at 73 k-points. Near the edges the fit misses a point that is left out of it by about 6 meV, on average.", "The bands have a gap of 5.29 eV, against a gap of 3.71 eV in r²SCAN with spin–orbit coupling.", "Within 0.3 eV of their bottom, the conduction bands have minima at a point near k = (0.75, 0.27, −0.29) (4 valleys) and at the zone-boundary point k = (1, 0, −0.5) (one valley, 0.12 eV higher). Here k is in the reciprocal axes of the conventional cell. Valleys with a barrier of under 15 meV between them count as one.", "The values without an axis are for grains of all orientations side by side. In so low a symmetry the axes are the conductivity's principal ones, which are found anew at each doping and temperature. It can conduct under 5% as well along the third as it does at best, so the coefficient there is of little use.", "The highest power factor is sought among the dopings of 10¹⁷ to 10²¹ per cm³ that give the coefficient the carriers' own sign, and leave the Fermi level within 0.5 eV of the gap. At 300, 600 and 900 K it is still rising at one of those limits."]}, "run_times": {"this_property": ["r²SCAN+SOC single point with band energies, 5 runs (6 atoms, 144 k-points): from 9 s (bands at 112 k-points) to 16 s (bands at 269 k-points) on 16 vCPUs (AMD EPYC), summing to 57 s.", "r²SCAN+SOC single point with band energies, 2 runs (6 atoms, 144 k-points): 11 s (bands at 12 k-points) and 15 s (bands at 25 k-points) on 4 vCPUs (AMD EPYC).", "Gaussian-process model of a hybrid's correction to the bands, 3 runs: 3 to 4 s each on 4 vCPUs (AMD EPYC), summing to 10 s.", "HSE06+SOC single point with band energies, 2 runs (6 atoms, 81 k-points, light settings): 22 s (bands at 20 k-points) and 26 s (bands at 28 k-points) on 16 vCPUs (AMD EPYC).", "BoltzTraP2, band interpolation and Boltzmann transport (6 atoms, 6 bands, 706 irreducible k-points): 25 s on 4 vCPUs (AMD EPYC).", "BoltzTraP2, band interpolation and search for valleys (6 atoms, 6 bands, 706 irreducible k-points): 19 s on 4 vCPUs (AMD EPYC).", "Together these used 33 vCPU-minutes."]}}